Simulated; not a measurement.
{"formula": "Rb4Ac3PuS8", "space_group": "R-3m", "property": "magnetic ground state among collinear orders", "method": {"name": "r²SCAN+rVV10", "program": "dft", "known_error": "On compounds of Ce, Yb and the actinides in our tests, it told rightly whether a magnet has a net moment or is an antiferromagnet in 29 of 41, and gave moments to 30 of 43 that have no magnetic order."}, "notes": ["The moments are spins alone, and a site's is that within a sphere whose radius is about 0.4 of its atom's shortest bond.", "The values with spin–orbit coupling rest on a further run, with no atom moved and the spins started along c. All the others leave it out. A small change in an actinide's spin doesn't show that the coupling matters little.", "A partly filled 5f shell has several states in r²SCAN, and a calculation can end in one that is up to 0.1 eV per atom above the lowest, with another gap and another ranking of the magnetic orders.", "The moments on plutonium are the spins alone, without the orbital moment, which opposes the spin and is usually as large or larger. The real moments on plutonium, and their order, may be quite different, or they may vanish. With five 5f electrons plutonium's real moment is about 1 μB at most, and with six it is zero, so a larger spin here doesn't mean a larger real moment.", "r²SCAN puts the filled 5f levels of plutonium too high and the empty ones too low, so the real gap may be much wider than r²SCAN's.", "With spin–orbit coupling a gap in r²SCAN+rVV10 is usually too narrow, so it needn't be nearer the real one than the gap without."], "caution": "Some of these results are doubtful; see the notes after them.", "values": {"magnetic_order": "ferromagnetic", "kind_of_order_is_decided_in_this_method": false, "net_moment_μB_per_formula_unit": 5.0, "magnetisation_T": 0.12, "site_moments_μB": {"Pu": 4.78}, "with_spin_orbit": {"sizes_of_spin_moments_μB": {"Pu": 4.61}, "net_spin_moment_μB_per_formula_unit": 4.85}, "without_it_on_the_same_k_points": {"sizes_of_spin_moments_μB": {"Pu": 4.78}, "net_spin_moment_μB_per_formula_unit": 5.0}, "list_of_orders_from_another_structure_or_filling": [{"order": "spins opposed in 2/3 of the Pu–Pu pairs at 8.74 Å and 1/3 at 9.14 Å", "energy_meV_per_magnetic_atom": -1.8}, {"order": "parallel spins", "energy_meV_per_magnetic_atom": 0}, {"order": "spins opposed in none of the Pu–Pu pairs at 8.74 Å and all at 9.14 Å", "energy_meV_per_magnetic_atom": 0.0}, {"order": "spins opposed in 2/3 of the Pu–Pu pairs at 8.74 Å and 2/3 at 9.14 Å", "energy_meV_per_magnetic_atom": 1.2}]}, "structure": {"cell": {"a": 8.741, "c": 22.847}, "sites": [["Rb", "3a", 0, 0, 0], ["Rb", "9e", 0.5, 0, 0], ["Ac", "9d", 0.5, 0, 0.5], ["Pu", "3b", 0, 0, 0.5], ["S", "6c", 0, 0, 0.2365], ["S", "18h", 0.1603, 0.8397, 0.5674]], "relaxed_in": "r²SCAN+rVV10", "starting_structure": "a calculated one from the Alexandria database"}, "ground_state": {"method": "r²SCAN+rVV10", "program": "dft", "energy_above_hull_meV_per_atom": 10}, "notes_on_the_results": {"notes": ["By their coarse meshes of k-points, the list's energies can be several meV off.", "The runs in the list of orders had another structure, spin state or filling of the orbitals than the ground state, so their energies don't measure the coupling of its spins.", "The magnetic order is undecided, since the lowest states are too close to rank with confidence. One of them has opposed spins and no net moment, and the values are for another.", "This is the lowest state found from ten collinear starts. The list's distances and energies, per Pu, are from rougher runs with fewer k-points, on one structure close to the final one. With the two compared states relaxed and with the full k-points, the best other state lies 0.1 meV per Pu higher. In the rougher runs, an opposed order at +1.2 meV per Pu has a gap in r²SCAN+rVV10 that is 0.08 eV wider than parallel spins'.", "Parallel spins gain 237 meV per Pu on leaving the crystal's symmetry, under which the electrons share a degenerate level's orbitals equally. That comes from filling some of those orbitals rather than others, together with the distortion, and mostly from the filling if the atoms hardly move.", "Spin–orbit coupling, which the search of orders leaves out, splits an f shell's levels by itself, so the real crystal may gain nothing by distorting."]}}